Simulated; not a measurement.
{"material": "amorphous SiO₂/largely crystalline HfO₂ with an oxide layer of 75% Ba and 25% Cs", "family": "dipole layers between amorphous silica and largely crystalline hafnia", "design": {"dopant": "Ba", "codopant": "Cs", "share": 25}, "added_cations_1e14_per_cm2": {"Ba": 5.44, "Cs": 1.81}, "method": "Learned potentials made this structure. NEP89 quenched the two films, and PET-MAD relaxed them, and then, with every mass set to 25 u, melted the middle of the stack at 5000 K, held it at 3200 K for 4.5 ps, cooled it to 1400 K in 9 ps and then to 100 K, and relaxed it. r²SCAN at 500 eV (PAW, Γ point, dipole correction) then relaxed it for up to 12 steps, towards 0.12 eV/Å. Atoms tagged 0 stayed where the potentials put them, and those tagged 2 moved as one body. The undoped stacks' and crystalline oxides' values were calculated beforehand in the DFT code, with the same PAW files. A threshold shift is the vacuum step of a blank, which is the same stack with a layer of HfO₂, less this stack's.", "check_against_measurements": "This method missed its check: for six elements, differences between mean shifts were 0.32 V off, where 0.25 was allowed and predicting no change gives 0.44. That supports a large change's direction, and not its size. The other quantities are unchecked. No measured shift was compared for Ba. No measured shift was compared for Cs.", "limits": "There is no silicon channel, gate metal or fixed charge, and the layer was put at the interface by hand. The potentials have no explicit long-range electrostatics. PET-MAD's energies favour large dipoles more than r²SCAN's do, so it probably exaggerates differences between layers. The slab's free faces can set its gap. The melt's height is fixed by an assumed volume for each oxide, which the added thickness mostly repeats.", "note": "This is one small glass. Its step scatters from glass to glass by 0.6 to 1.2 V, depending on the layer, so only the mean of many is a prediction. A state's shares are as the DFT code divides it among the atoms, and another division would give other shares.", "zero_of_the_shifts": "The blank only adds HfO₂ to HfO₂, which should shift nothing, yet its vacuum step lies 0.26 ± 0.05 V from that of the stack with no layer, for an unknown cause. So the zero of these shifts is unsure by about that much, and those from the blank were mostly more negative than the measured ones.", "threshold_shift_of_all_cells_V": {"mean": -1.542, "standard_error": 0.089, "cells": 127, "mean_from_the_stack_with_no_layer": -1.273}, "r2SCAN": {"vacuum_step_hafnia_less_silica_eV": 0.061, "slab_gap_eV": 3.858, "highest_filled_state_shares": {"O": 0.93, "Si": 0.01, "Hf": 0.03, "Ba": 0.02, "Cs": 0.01}, "lowest_empty_state_shares": {"O": 0.69, "Si": 0.23, "Hf": 0.01, "Ba": 0.06, "Cs": 0.01}, "threshold_shift_V": -1.476, "largest_force_left_eV_per_angstrom": 0.234, "dopants": {"Ba": {"effective_coordination_number": 5.39, "oxygen_bond_angstrom": 2.7, "share_of_its_oxygens_on_Si": 0.4, "share_of_its_oxygens_on_Hf": 0.67}, "Cs": {"effective_coordination_number": 5.8, "oxygen_bond_angstrom": 3.027, "share_of_its_oxygens_on_Si": 0.73, "share_of_its_oxygens_on_Hf": 0.36}}, "Si_O_Si_bridges": 43, "oxygens_on_one_Si": 10, "O_O_bonds": 0}, "structure_from_the_learned_potentials": {"cell_angstrom": [10.5, 10.5, 30.0], "elements": "O O O O O Si Si O Si Si Si O Si Si O O O Si O Si Si O O Si Si Si O O O O O Si O O O O O O O O Si O O O Si O O O O O O O O Si O O O Si Si O Si Si Si O Si O Si O O O O O Hf O O O Hf O Hf O O O O O O O Hf O O O Hf Hf O O O O Hf O O O O O O Hf Hf O Hf O Hf O O Hf O O Hf Hf O O Hf O Hf O Hf O Hf O Hf O O Hf O Hf O O Hf O O O O O O O Hf Hf O O O O Ba Ba O O Ba Ba Cs Cs Ba O Ba", "tags": "101011000000111100101101001100010011001110100001010111001011010010110110211222221212112212212221212111111112222111222112211211122212121221211211111111111111111", "positions_angstrom": [[9.084, 8.013, 10.51], [6.463, 9.793, 5.3], [9.029, 3.083, 12.529], [7.145, 3.904, 5.68], [6.79, 7.67, 11.998], [9.367, 0.843, 9.051], [5.062, 9.721, 6.138], [4.737, 3.018, 6.224], [2.286, 0.317, 6.217], [1.471, 7.931, 7.486], [6.609, 5.971, 8.573], [3.157, 4.156, 7.954], [1.963, 5.358, 11.989], [9.394, 4.496, 11.962], [1.113, 8.107, 9.119], [3.045, 4.37, 12.71], [5.326, 6.929, 8.198], [5.747, 4.28, 6.415], [2.287, 6.841, 12.5], [3.699, 2.698, 7.413], [0.063, 8.71, 10.269], [4.842, 3.273, 11.041], [3.79, 0.089, 5.581], [4.63, 4.008, 12.508], [8.681, 3.822, 6.248], [6.807, 9.943, 8.567], [10.16, 10.207, 9.834], [2.99, 9.227, 13.156], [4.597, 8.189, 6.028], [6.177, 4.528, 7.966], [0.676, 4.201, 8.592], [4.01, 2.094, 10.194], [8.748, 3.639, 7.868], [8.982, 10.395, 5.36], [0.431, 4.964, 12.335], [6.75, 5.845, 10.156], [1.889, 9.407, 6.929], [8.011, 6.479, 7.852], [9.73, 2.222, 9.786], [7.708, 0.732, 9.08], [2.149, 4.121, 9.257], [4.516, 2.015, 8.632], [9.437, 10.113, 16.107], [9.978, 0.842, 7.577], [9.97, 1.032, 5.961], [5.452, 10.163, 7.677], [8.366, 7.775, 5.538], [2.474, 2.722, 10.052], [2.732, 6.909, 7.234], [0.893, 8.779, 11.641], [0.962, 0.732, 5.353], [0.749, 8.243, 14.322], [5.231, 3.147, 13.699], [1.692, 8.309, 13.055], [9.45, 2.54, 5.601], [2.49, 1.681, 7.091], [8.243, 5.6, 12.429], [7.912, 9.303, 5.878], [7.741, 8.742, 11.166], [6.63, 9.055, 9.908], [9.066, 6.73, 6.592], [6.845, 6.063, 11.757], [4.341, 6.862, 6.889], [4.889, 5.607, 5.984], [8.095, 0.045, 16.842], [9.337, 5.275, 5.91], [9.733, 3.706, 9.135], [4.284, 0.716, 10.906], [0.046, 7.358, 6.922], [2.28, 5.312, 10.364], [9.278, 4.666, 10.326], [7.828, 9.237, 7.512], [9.559, 9.362, 23.16], [5.038, 3.446, 18.645], [10.3, 4.312, 18.743], [0.172, 0.613, 22.881], [6.89, 7.612, 24.251], [5.739, 2.362, 24.691], [4.3, 2.36, 23.171], [2.931, 9.354, 24.633], [8.164, 7.695, 19.493], [0.487, 5.863, 24.696], [8.025, 5.121, 15.619], [5.74, 5.866, 24.691], [0.464, 0.684, 19.058], [6.821, 9.934, 20.631], [6.891, 4.113, 24.256], [2.93, 5.857, 24.644], [4.194, 9.274, 21.086], [0.172, 4.111, 22.884], [9.556, 2.363, 23.163], [10.018, 7.693, 20.273], [2.894, 0.611, 22.686], [5.42, 4.11, 22.875], [2.931, 2.353, 24.65], [9.674, 5.825, 21.056], [9.558, 5.863, 23.159], [9.592, 2.38, 21.058], [0.487, 2.36, 24.7], [7.202, 1.375, 16.427], [4.337, 2.421, 21.088], [2.246, 1.04, 16.692], [1.806, 5.437, 20.171], [1.338, 2.173, 17.894], [6.564, 2.16, 18.322], [2.835, 7.114, 18.264], [6.697, 8.902, 18.895], [5.421, 7.609, 22.865], [4.302, 5.859, 23.17], [2.897, 7.598, 22.685], [8.178, 2.366, 24.628], [3.465, 7.491, 20.169], [1.748, 2.732, 20.261], [5.273, 7.632, 19.215], [1.639, 7.608, 24.27], [1.638, 4.108, 24.276], [8.147, 4.112, 22.672], [3.115, 0.556, 19.56], [1.383, 5.742, 18.081], [8.147, 0.617, 22.671], [6.888, 0.613, 24.254], [8.248, 0.397, 18.493], [1.582, 0.184, 20.603], [8.178, 9.363, 24.621], [0.287, 4.061, 20.627], [7.666, 3.822, 18.024], [8.455, 0.698, 20.505], [2.895, 4.1, 22.692], [0.488, 9.36, 24.698], [4.304, 9.359, 23.162], [6.873, 1.986, 20.266], [1.64, 0.608, 24.272], [1.585, 8.682, 20.355], [0.175, 7.613, 22.876], [3.466, 3.902, 19.965], [5.74, 9.362, 24.684], [8.179, 5.866, 24.623], [9.682, 9.592, 21.04], [8.149, 7.61, 22.669], [5.53, 0.327, 18.539], [2.498, 3.952, 18.027], [5.418, 0.612, 22.869], [9.308, 4.224, 16.862], [4.976, 0.565, 20.448], [7.153, 9.172, 16.892], [8.028, 9.978, 12.078], [10.373, 2.602, 16.603], [5.511, 5.42, 12.423], [3.956, 8.762, 10.912], [1.284, 9.259, 17.074], [4.283, 5.683, 20.878], [0.239, 5.598, 16.43], [9.023, 7.476, 15.204], [5.742, 4.484, 15.944], [4.6, 0.125, 15.309], [0.381, 1.205, 13.963], [6.967, 5.299, 20.326], [0.117, 7.314, 18.488], [7.024, 1.721, 12.061]]}, "structure_after_r2SCAN": {"cell_angstrom": [10.5, 10.5, 30.0], "elements": "O O O O O Si Si O Si Si Si O Si Si O O O Si O Si Si O O Si Si Si O O O O O Si O O O O O O O O Si O O O Si O O O O O O O O Si O O O Si Si O Si Si Si O Si O Si O O O O O Hf O O O Hf O Hf O O O O O O O Hf O O O Hf Hf O O O O Hf O O O O O O Hf Hf O Hf O Hf O O Hf O O Hf Hf O O Hf O Hf O Hf O Hf O Hf O O Hf O Hf O O Hf O O O O O O O Hf Hf O O O O Ba Ba O O Ba Ba Cs Cs Ba O Ba", "tags": "101011000000111100101101001100010011001110100001010111001011010010110110211222221212112212212221212111111112222111222112211211122212121221211211111111111111111", "positions_angstrom": [[9.005, 8.037, 10.426], [6.463, 9.793, 5.3], [9.114, 3.184, 12.599], [7.145, 3.904, 5.68], [6.772, 7.683, 11.986], [9.365, 0.839, 9.064], [5.062, 9.721, 6.138], [4.737, 3.018, 6.224], [2.286, 0.317, 6.217], [1.471, 7.931, 7.486], [6.609, 5.971, 8.573], [3.157, 4.156, 7.954], [2.003, 5.377, 11.898], [9.419, 4.561, 11.927], [1.096, 8.105, 9.096], [3.028, 4.337, 12.602], [5.326, 6.929, 8.198], [5.747, 4.28, 6.415], [2.434, 6.833, 12.403], [3.699, 2.698, 7.413], [0.008, 8.68, 10.228], [4.896, 3.151, 11.105], [3.79, 0.089, 5.581], [4.625, 3.985, 12.497], [8.681, 3.822, 6.248], [6.807, 9.943, 8.567], [10.19, 10.209, 9.835], [2.898, 9.237, 13.012], [4.597, 8.189, 6.028], [6.177, 4.528, 7.966], [0.676, 4.201, 8.592], [4.016, 2.061, 10.208], [8.748, 3.639, 7.868], [8.982, 10.395, 5.36], [0.447, 5.098, 12.216], [6.745, 5.867, 10.143], [1.889, 9.407, 6.929], [8.011, 6.479, 7.852], [9.778, 2.214, 9.778], [7.723, 0.716, 9.05], [2.155, 4.122, 9.242], [4.516, 2.015, 8.632], [9.126, 9.921, 15.419], [9.978, 0.842, 7.577], [9.97, 1.032, 5.961], [5.452, 10.163, 7.677], [8.366, 7.775, 5.538], [2.493, 2.751, 10.057], [2.732, 6.909, 7.234], [0.793, 8.63, 11.609], [0.962, 0.732, 5.353], [0.783, 8.019, 14.228], [5.099, 3.248, 13.816], [1.687, 8.213, 12.966], [9.45, 2.54, 5.601], [2.49, 1.681, 7.091], [8.266, 5.668, 12.359], [7.912, 9.303, 5.878], [7.687, 8.776, 11.129], [6.578, 9.039, 9.878], [9.066, 6.73, 6.592], [6.829, 6.073, 11.74], [4.341, 6.862, 6.889], [4.889, 5.607, 5.984], [7.755, -0.226, 16.123], [9.337, 5.275, 5.91], [9.736, 3.693, 9.131], [4.083, 0.636, 10.868], [0.046, 7.358, 6.922], [2.318, 5.359, 10.278], [9.253, 4.661, 10.296], [7.828, 9.237, 7.512], [9.084, 9.05, 22.383], [4.57, 3.19, 17.899], [9.851, 4.004, 17.984], [-0.303, 0.3, 22.104], [6.416, 7.299, 23.474], [5.264, 2.05, 23.914], [3.825, 2.048, 22.394], [2.456, 9.041, 23.856], [7.722, 7.401, 18.716], [0.012, 5.55, 23.919], [7.466, 5.166, 15.182], [5.265, 5.553, 23.914], [-0.043, 0.434, 18.356], [6.362, 9.632, 19.833], [6.417, 3.8, 23.479], [2.455, 5.544, 23.867], [3.788, 8.927, 20.297], [-0.302, 3.798, 22.107], [9.082, 2.05, 22.386], [9.569, 7.399, 19.501], [2.419, 0.298, 21.908], [4.945, 3.798, 22.098], [2.456, 2.04, 23.872], [9.205, 5.53, 20.276], [9.083, 5.55, 22.382], [9.127, 2.094, 20.289], [0.013, 2.047, 23.923], [6.867, 1.088, 15.64], [3.854, 2.099, 20.305], [1.681, 0.955, 16.012], [1.339, 5.155, 19.436], [0.671, 2.001, 17.181], [6.122, 1.912, 17.538], [2.441, 6.77, 17.51], [6.26, 8.599, 18.117], [4.946, 7.296, 22.088], [3.828, 5.546, 22.393], [2.422, 7.286, 21.908], [7.704, 2.053, 23.851], [3.027, 7.185, 19.428], [1.269, 2.432, 19.501], [4.849, 7.285, 18.373], [1.165, 7.295, 23.493], [1.163, 3.795, 23.499], [7.672, 3.8, 21.894], [2.63, 0.174, 18.828], [0.932, 5.46, 17.323], [7.672, 0.304, 21.894], [6.413, 0.3, 23.477], [7.803, 0.15, 17.748], [1.08, -0.084, 19.887], [7.704, 9.05, 23.844], [-0.172, 3.782, 19.891], [7.181, 3.592, 17.376], [7.993, 0.412, 19.743], [2.42, 3.787, 21.915], [0.014, 9.047, 23.921], [3.829, 9.046, 22.385], [6.399, 1.697, 19.477], [1.165, 0.296, 23.495], [1.137, 8.393, 19.574], [-0.3, 7.3, 22.099], [2.99, 3.599, 19.224], [5.265, 9.05, 23.907], [7.704, 5.554, 23.846], [9.229, 9.291, 20.263], [7.674, 7.298, 21.892], [5.073, 0.056, 17.737], [2.01, 3.676, 17.306], [4.943, 0.3, 22.092], [8.786, 4.044, 16.157], [4.509, 0.256, 19.648], [6.834, 8.885, 16.148], [7.988, 10.023, 12.007], [9.712, 2.345, 15.838], [5.5, 5.401, 12.364], [3.929, 8.702, 10.803], [1.117, 9.075, 16.601], [3.826, 5.382, 20.12], [-0.161, 5.262, 15.672], [8.829, 7.342, 14.739], [5.137, 5.021, 15.923], [4.084, 0.488, 14.802], [0.447, 1.033, 13.323], [6.52, 4.985, 19.677], [-0.331, 7.038, 17.704], [7.189, 1.702, 13.081]]}, "run_times": ["melt and quench of 2 cells with the learned potential PET-MAD, 64 runs (159 atoms): 1,975 to 6,452 s each on 4 vCPUs (AMD EPYC, Intel Xeon).", "r²SCAN relaxation, 127 runs (159 atoms): 155 to 1,009 s each on 16 vCPUs (AMD EPYC, Intel Xeon).", "HSE06 single point, 4 runs (159 atoms): 439 to 896 s each on 16 vCPUs (AMD EPYC, Intel Xeon).", "r²SCAN relaxation (159 atoms): 468 s on 16 vCPUs (AMD EPYC)."]}